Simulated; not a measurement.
{"formula": "Cr4RuRh", "space_group": "F-43m", "property": "Bader charges", "method": {"name": "r²SCAN, with Bader's analysis of the density", "program": "our DFT code", "known_error": "In our tests on over 100 crystals, our DFT code's and VASP's mean charges of an element differed by 0.01 e in the median, and by about 0.3 e at most, in perchlorates, where our DFT code's match a calculation with all the electrons."}, "notes": ["A Bader charge is not an oxidation state: in a salt it's usually smaller, and in an alloy it also counts how the atoms share the space.", "Our own script averages the atoms' charges, and gives any maximum of the density on a bond between two like atoms of a non-metal or metalloid to those atoms.", "Electrons between the atoms, as in an electride, count as an atom's unless the density has a maximum there.", "The remaining notes are on the crystal's structure and ground state.", "r²SCAN puts the magnetic metals Cr, Fe and Co too low in energy beside many of their compounds, so one that has been made can seem unstable, most of all where that element is among its competing phases."], "caution": "The crystal's structure or ground state is in some doubt; see the notes after the results.", "values": {"mean_charges_e": {"Cr": 0.36, "Ru": -0.65, "Rh": -0.79}, "mean_basin_volumes_Å3": {"Cr": 10.0, "Ru": 16.5, "Rh": 16.4}}, "structure": {"cell": {"a": 6.626}, "sites": [["Cr", "16e", 0.6253, 0.6253, 0.6253], ["Ru", "4a", 0, 0, 0], ["Rh", "4c", 0.25, 0.25, 0.25]], "relaxed_in": "r²SCAN", "starting_structure": "a calculated one from the Alexandria database"}, "ground_state": {"method": "r²SCAN", "program": "our DFT code", "energy_above_hull_meV_per_atom": 224, "magnetic_order": "antiferromagnetic", "kind_of_order_is_decided_in_this_method": false}, "notes_on_the_results": {"notes": ["The remaining notes are on the crystal's structure and ground state.", "The magnetic order is undecided, since the lowest states are too close to rank with confidence. DFT often gives a metal weak moments that the real one lacks, so this one's may not be real."]}, "run_times": {"this_property": ["Our DFT code, r²SCAN single point with Bader charges (6 atoms, 11×11×11 k-mesh, spin-polarised): 55 s on 16 vCPUs (AMD EPYC)."]}}